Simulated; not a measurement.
{"formula": "Fe3Si2O8", "space_group": "P2_1/c", "property": "band gap and magnetic moments under pressure", "method": {"name": "r²SCAN+U (U = 2.5 eV on Fe), from cells of slightly less and more volume with the shape and atoms relaxed, at 0 K", "program": "dft", "known_error": "In our tests of r²SCAN on nine mostly stiff crystals without moments, the gap's dE/d ln V was on average 1.0 eV from the measured one and its dE/dP 7 meV per GPa, though a soft crystal's error per GPa can be many times that, and those tests say nothing of a magnet's slopes."}, "notes": ["The remaining notes are on the crystal's structure and ground state.", "In our tests on oxides, the gap in r²SCAN with a U missed measured ones by 0.5 eV on average, and was about as often too wide as too narrow.", "r²SCAN+U can choose the wrong magnetic order, or give one to a crystal that really has none."], "caution": "Some of these results are doubtful; see the notes after them.", "values": {"gap_slope_with_pressure_meV_per_GPa": -3.5, "gap_slope_with_log_volume_eV": 0.44, "least_direct_gap_slope_with_log_volume_eV": 0.32, "log_moment_slope_with_log_volume": 0.09, "hydrostatic_bulk_modulus_GPa": 125}, "structure": {"cell": {"a": 5.808, "b": 4.834, "c": 10.199, "beta": 91.19}, "sites": [["Fe", "2a", 0, 0, 0], ["Fe", "4e", 0.2599, 0.0015, 0.7267], ["Si", "4e", 0.249, 0.5561, 0.9035], ["O", "4e", 0.0296, 0.7216, 0.8296], ["O", "4e", 0.2357, 0.2241, 0.8938], ["O", "4e", 0.2408, 0.6695, 0.0531], ["O", "4e", 0.4556, 0.695, 0.8183]], "relaxed_in": "r²SCAN+U (U = 2.5 eV on Fe)", "starting_structure": "a calculated one from the Materials Project"}, "ground_state": {"method": "r²SCAN+U", "program": "dft", "energy_above_hull_meV_per_atom": 44, "band_gap_eV": 1.36, "magnetic_order": "antiferromagnetic"}, "notes_on_the_results": {"notes": ["With 2% less and more volume (steps of 0.02 in ln V), and the shape and atoms relaxed, in the same magnetic order, the pressure changes by +2.61 and −2.41 GPa, which is a bulk modulus of 125 GPa. Each 1% of volume changes a by 0.43%, b by 0.29% and c by 0.27%, and the angles too.", "The r²SCAN+U gap changes by −9 meV when squeezed and by +9 meV when stretched, so dE/d ln V is 0.44 eV and dE/dP is −3.5 meV per GPa.", "The least direct gap changes by −6 meV when squeezed and by +7 meV when stretched, so its dE/d ln V is 0.32 eV and its dE/dP is −2.6 meV per GPa.", "The integral of the spin density's size, which is 1.02 μB per atom, changes by −0.18% when squeezed and by +0.17% when stretched, so d ln m/d ln V is 0.09.", "A slope of under 1 eV in the volume is within the method's error, so even its sign is unsure."]}, "run_times": {"this_property": ["r²SCAN+U relaxation in a fixed cell, 7 runs (26 atoms, 128 k-points, spin-polarised): from 63 s (2 steps) to 2.9 min (6 steps) on 16 vCPUs (AMD EPYC), summing to 16 min.", "r²SCAN+U single point with band energies, 3 runs (26 atoms, 128 k-points, spin-polarised): from 51 s to 60 s (both of those: bands at 36 k-points) on 16 vCPUs (AMD EPYC), summing to 2.8 min.", "Together these used 4.9 vCPU-hours."]}}